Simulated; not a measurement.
{"formula": "Rb3(AsF6)Cl2", "space_group": "C2/m", "property": "electric field gradients and quadrupole couplings", "method": {"name": "r²SCAN", "program": "dft", "known_error": "In our tests on 74 crystals, 83 quadrupole couplings of various elements lay typically 10% from the measured ones, and within 25% four times in five, though small ones can be far off."}, "notes": ["The gradients are for atoms at rest. Vzz is the tensor's principal value of largest size. A coupling is the size of eQVzz/h, for the isotope's tabulated quadrupole moment Q (Stone, IAEA, INDC(NDS)-0833, 2021). A site's number counts its element's sites in the structure's order.", "The remaining notes are on the crystal's structure and ground state.", "The gap of a halide in r²SCAN is typically 25 to 35% too narrow, by our tests."], "caution": "Some of these results are doubtful; see the notes after them.", "structure": {"cell": {"a": 15.625, "b": 7.737, "c": 4.877, "beta": 89.96}, "sites": [["Rb", "2a", 0, 0, 0], ["Rb", "4f", 0.25, 0.25, 0.5], ["As", "2d", 0, 0.5, 0.5], ["Cl", "4i", 0.1977, 0, 0.9956], ["F", "4i", 0.4005, 0, 0.3385], ["F", "8j", 0.0368, 0.3392, 0.279]], "relaxed_in": "r²SCAN", "starting_structure": "a calculated one from the Alexandria database"}, "values": {"sites": {"Rb1": {"Vzz_1e21_V_per_m2": 8.57, "asymmetry": 0.95, "isotope": "87Rb", "quadrupole_coupling_size_MHz": 27.7, "highest_NQR_line_MHz": 15.8}, "Rb2": {"Vzz_1e21_V_per_m2": -6.3, "asymmetry": 0.67, "isotope": "87Rb", "quadrupole_coupling_size_MHz": 20.3, "highest_NQR_line_MHz": 10.9}, "As": {"Vzz_1e21_V_per_m2": 0.86, "asymmetry": 0.03, "isotope": "75As", "quadrupole_coupling_size_MHz": 6.47, "highest_NQR_line_MHz": 3.24}, "Cl": {"Vzz_1e21_V_per_m2": 1.87, "asymmetry": 0.21, "Vzz_axis": "along c", "isotope": "35Cl", "quadrupole_coupling_size_MHz": 3.7, "highest_NQR_line_MHz": 1.86}, "F1": {"Vzz_1e21_V_per_m2": 19.5, "asymmetry": 0.02}, "F2": {"Vzz_1e21_V_per_m2": 19.7, "asymmetry": 0.02}}}, "ground_state": {"method": "r²SCAN", "program": "dft", "energy_above_hull_meV_per_atom": 62, "magnetic_order": "none"}, "notes_on_the_results": {"notes": ["By Löwdin's projections, Cl's p orbital along the axis of Vzz holds 1.93 electrons, and the two across it 1.95 each on average. These counts move charge from anions to cations, so they compare only between sites with like neighbours, and to about 0.03 electron. In our tests an imbalance of under 0.2 electron followed the gradient poorly.", "Where the asymmetry is near 1, Vzz's sign and axis say little."]}, "run_times": {"this_property": ["r²SCAN single point with electric field gradients (12 atoms, 120 k-points): 23 s on 4 vCPUs (Intel Xeon).", "r²SCAN single point (12 atoms, 120 k-points): 35 s on 4 vCPUs (Intel Xeon).", "Together these used 3.9 vCPU-minutes."]}}